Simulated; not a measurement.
{"formula": "Na2TlLaF8", "space_group": "Pmmm", "property": "relaxed structure and formation energy", "method": {"name": "r²SCAN", "program": "our DFT code", "known_error": "On oxides and halides in our tests, it missed measured formation enthalpies by 0.07 eV per atom and volumes by 1% on average. Its competing phases and elements may have used any of our builds. Put on one zero, their energies agreed within 0.13 meV per atom in nine of ten, but about one magnetic run in fifty ended in another state."}, "notes": ["A learned potential took the relaxation's first steps, and DFT finished it. No distortion of lower symmetry was looked for, except any that an order of spins or orbitals brings, so the crystal may be unstable against one.", "The values with spin–orbit coupling rest on a further run, with no atom moved. All the others leave it out. In our tests on six compounds, our DFT code and VASP differed by 0.01 eV per atom on average in the coupling's effect on the formation energy.", "The hull is built from a list of measured and predicted phases of these elements, in the same method. Most of those were relaxed by a learned potential and then loosely by DFT, which in a few left the potential's cell as it was.", "Without spin–orbit coupling, which lowers free atoms of Tl, Pb, Bi and Po, the cohesive energy is too high.", "A label such as F1 counts that element's sites, in the structure's order.", "Our list of phases has no other structure of this formula, so none was compared.", "The gap of a halide in r²SCAN is typically 25 to 35% too narrow, by our tests."], "structure": {"cell": {"a": 3.9, "b": 5.514, "c": 7.784}, "sites": [["Na", "2q", 0, 0, 0.2343], ["Tl", "1f", 0.5, 0.5, 0], ["La", "1h", 0.5, 0.5, 0.5], ["F", "2m", 0, 0.2705, 0], ["F", "2n", 0, 0.2498, 0.5], ["F", "4v", 0.5, 0.2617, 0.2366]], "relaxed_in": "r²SCAN", "before_relaxation": {"source": "a calculated one from the Alexandria database", "space_group": "Pmmm", "cell": {"a": 3.948, "b": 5.623, "c": 7.874}, "sites": [["Na", "2q", 0, 0, 0.2363], ["Tl", "1f", 0.5, 0.5, 0], ["La", "1h", 0.5, 0.5, 0.5], ["F", "2m", 0, 0.2707, 0], ["F", "2n", 0, 0.2554, 0.5], ["F", "4v", 0.5, 0.264, 0.2389]]}}, "values": {"formation_energy_eV_per_atom": -3.164, "energy_above_hull_meV_per_atom": 27, "cohesive_energy_eV_per_atom": 4.43, "band_gap_eV": 3.67, "gap_is_direct": false, "least_direct_gap_eV": 3.8, "density_g_per_cm3": 5.37, "volume_Å3_per_atom": 13.95, "magnetic_order": "none", "formation_energy_with_spin_orbit_eV_per_atom": -3.152, "band_gap_with_spin_orbit_eV": 3.68, "least_direct_gap_with_spin_orbit_eV": 3.79, "dimensions_of_bonding": 3, "is_polar": false, "nearest_neighbours_Å": {"Tl–F": 2.26, "Na–F": 2.36, "La–F": 2.39}, "neighbours": {"Na": "8 F (2 at 2.36, 4 at 2.43 and 2 at 2.48 Å) [NaF₈ cube]", "Tl": "8 F (4 at 2.26 and 4 at 2.32 Å) [TlF₈ cube]", "La": "8 F (4 at 2.39 and 4 at 2.44 Å) [LaF₈ cube]", "F1": "2 Tl at 2.32 Å and 2 Na at 2.36 Å", "F2": "2 La at 2.39 Å and 2 Na at 2.48 Å", "F3": "1 Tl at 2.26 Å, 2 Na at 2.43 Å and 1 La at 2.44 Å"}, "shortest_distances_of_other_pairs_Å": {"Na–Na": 3.65, "Na–Tl": 3.84, "Tl–La": 3.89, "Tl–Tl": 3.9, "La–La": 3.9, "Na–La": 3.96}, "lowest_mixture_of_other_formulas": [{"formula": "Na2TlF5", "space_group": "Pnma", "share_of_atoms": 0.667, "formation_energy_eV_per_atom": -2.532, "structure_is_by_analogy": true}, {"formula": "LaF3", "space_group": "P-3c1", "share_of_atoms": 0.333, "formation_energy_eV_per_atom": -4.508, "structure_is_from": "the Materials Project"}], "energy_above_that_mixture_meV_per_atom": 27}, "notes_on_the_results": {"notes": ["Through its 8 F, Na shares edges with 4 Na, 4 Tl and 4 La. Through its 8 F, Tl shares edges with 8 Na, 2 Tl and 2 La. Through its 8 F, La shares edges with 8 Na, 2 Tl and 2 La.", "The formation energy is relative to bcc Na, hcp Tl, double hcp La and F₂ molecules.", "No moments survive from a start with parallel spins.", "The band gap is indirect, from the zone-boundary point k = (0.5, 0, 0.5) to Γ. The least direct gap lies at a point near k = (0.04, 0, 0). Here k is in the reciprocal axes of the conventional cell."]}, "run_times": {"relaxation_and_ground_state": ["The learned potential PET-MAD, first guess at the structure, which DFT may not use (12 atoms): 14 s on 4 vCPUs (AMD EPYC).", "Our DFT code, r²SCAN single point, 3 runs (12 atoms): from 8 s (36 k-points) to 11 s (48 k-points, spin-polarised) on 4 vCPUs (Intel Xeon), summing to 29 s.", "Our DFT code, r²SCAN relaxation (12 atoms, 48 k-points, 5 steps): 9 s on 4 vCPUs (Intel Xeon).", "Our DFT code, r²SCAN single point with band energies, 3 runs (12 atoms, 48 k-points): from 6 s (bands at 8 k-points) to 19 s (bands at 88 k-points) on 4 vCPUs (Intel Xeon), summing to 35 s.", "Our DFT code, r²SCAN+SOC single point with band energies (12 atoms, 36 k-points, bands at 14 k-points): 9 s on 16 vCPUs (Intel Xeon).", "Together these used 8.2 vCPU-minutes."]}}